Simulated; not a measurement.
{"formula": "SrZrF6", "space_group": "Fm-3m", "property": "band gap", "method": {"name": "HSE06, without phonons or spin–orbit coupling, but for the values that name the coupling", "program": "dft"}, "caution": "The crystal's structure or ground state is in some doubt; see the notes after the results.", "structure": {"cell": {"a": 8.864}, "sites": [["Sr", "4a", 0, 0, 0], ["Zr", "4b", 0.5, 0.5, 0.5], ["F", "24e", 0.2726, 0, 0]], "relaxed_in": "r²SCAN", "starting_structure": "a calculated one from the Open Quantum Materials Database"}, "values": {"band_gap_eV": 9.34, "gap_type": "direct", "valence_top_at": "Γ", "conduction_bottom_at": "Γ", "least_direct_gap_eV": 9.34, "band_gap_with_spin_orbit_eV": 9.3}, "ground_state": {"method": "r²SCAN", "program": "dft", "energy_above_hull_meV_per_atom": 58, "band_gap_eV": 7.8, "magnetic_order": "none"}, "notes_on_the_results": {"notes": ["The gap with spin–orbit coupling is HSE06's, less the 0.04 eV that the coupling takes from the gap in r²SCAN on this structure.", "The remaining notes are on the crystal's structure and ground state.", "The crystal lies 58 meV per atom above another structure of this formula, one from the Materials Project in space group Cmme."], "on_the_method": {"known_error": "In our tests on 19 halides to which it gave over 6 eV, HSE06 was 2 eV narrower than the measured gap on average."}}, "run_times": {"this_property": ["HSE06 single point with band energies (8 atoms, 3×3×3 k-mesh, bands at 3 k-points): 5 s on 16 vCPUs (AMD EPYC).", "r²SCAN+SOC single point with band energies (8 atoms, 4×4×4 k-mesh, with a search for the band edges over many further k-points): 6 s on 16 vCPUs (Intel Xeon).", "Together these used 2.9 vCPU-minutes.", "Of these, the runs added for a study of the band edges with spin–orbit coupling (methods run: r²SCAN+SOC) used 96 vCPU-seconds.", "A calculation may also rest on runs that weren't added for it."]}}